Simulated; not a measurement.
{"formula": "MgPd15Cu4", "space_group": "P4/mmm", "property": "relaxed structure and formation energy", "method": {"name": "r²SCAN", "program": "dft", "known_error": "On alloys and other crystals with few anions or none in our tests, it missed measured formation enthalpies by 0.05 eV per atom and volumes by 1.5% on average. Its competing phases and elements may have used any of our builds. Put on one zero, their energies agreed within 0.13 meV per atom in nine of ten, but about one magnetic run in fifty ended in another state."}, "notes": ["A learned potential took the relaxation's first steps, and DFT finished it. No distortion of lower symmetry was looked for, except any that an order of spins or orbitals brings, so the crystal may be unstable against one.", "The hull is built from a list of measured and predicted phases of these elements, in the same method. Most of those were relaxed by a learned potential and then loosely by DFT, which in a few left the potential's cell as it was.", "In our tests the cohesive energies of 22 transition metals missed by 0.4 eV per atom on average, and a compound carries its elements' errors in proportion.", "The states at the Fermi level are averaged over about 0.1 eV.", "A label such as Pd1 counts that element's sites, in the structure's order.", "The formation energy is relative to hcp Mg, fcc Pd (ferromagnetic in r²SCAN, unlike the real metal; the moments lower that metal by about 10 meV per Pd atom) and fcc Cu.", "Our list of phases has no other structure of this formula, so none was compared."], "values": {"formation_energy_eV_per_atom": -0.142, "energy_above_hull_meV_per_atom": 12, "cohesive_energy_eV_per_atom": 4.08, "band_gap_eV": 0.0, "states_at_fermi_level_per_eV_per_atom": 1.06, "unenhanced_sommerfeld_coefficient_mJ_per_K2_per_mol_of_atoms": 2.49, "density_g_per_cm3": 10.86, "volume_Å3_per_atom": 14.33, "magnetic_order": "none", "dimensions_of_bonding": 3, "is_polar": false, "nearest_neighbours_Å": {"Pd–Cu": 2.71, "Pd–Pd": 2.71, "Mg–Pd": 2.73}, "neighbours": {"Mg": "12 Pd (4 at 2.73 and 8 at 2.78 Å) [cuboctahedron]", "Pd1": "4 Mg at 2.73 Å and 8 Pd at 2.78 Å [cuboctahedron]", "Pd2, Pd3, Pd4 and Pd6": "8 Pd at 2.71 to 2.73 Å and 4 Cu at 2.71 to 2.73 Å [cuboctahedron]", "Pd5": "8 Pd (2 at 2.71, 4 at 2.73 and 2 at 2.78 Å), 2 Cu at 2.71 Å and 2 Mg at 2.78 Å [cuboctahedron]", "Cu1 and Cu2": "12 Pd at 2.71 to 2.73 Å [cuboctahedron]"}, "shortest_distances_of_other_pairs_Å": {"Cu–Cu": 3.8, "Mg–Mg": 3.86, "Mg–Cu": 3.91}, "lowest_mixture_of_other_formulas": [{"formula": "PdCu", "space_group": "Pm-3m", "share_of_atoms": 0.4, "formation_energy_eV_per_atom": -0.124, "structure_is_from": "the Materials Project"}, {"formula": "MgPd7", "space_group": "Fm-3m", "share_of_atoms": 0.4, "formation_energy_eV_per_atom": -0.263, "structure_is_by_analogy": true}, {"formula": "Pd", "share_of_atoms": 0.2}], "energy_above_that_mixture_meV_per_atom": 12}, "structure": {"cell": {"a": 3.86, "c": 19.235}, "sites": [["Mg", "1a", 0, 0, 0], ["Pd", "1c", 0.5, 0.5, 0], ["Pd", "2e", 0, 0.5, 0.5], ["Pd", "2h", 0.5, 0.5, 0.2035], ["Pd", "2h", 0.5, 0.5, 0.4013], ["Pd", "4i", 0, 0.5, 0.1043], ["Pd", "4i", 0, 0.5, 0.3025], ["Cu", "2g", 0, 0, 0.2035], ["Cu", "2g", 0, 0, 0.4011]], "relaxed_in": "r²SCAN", "before_relaxation": {"source": "a calculated one from the Alexandria database", "space_group": "P4/mmm", "cell": {"a": 3.895, "c": 19.594}, "sites": [["Mg", "1a", 0, 0, 0], ["Pd", "1c", 0.5, 0.5, 0], ["Pd", "2e", 0, 0.5, 0.5], ["Pd", "2h", 0.5, 0.5, 0.2031], ["Pd", "2h", 0.5, 0.5, 0.4012], ["Pd", "4i", 0, 0.5, 0.1041], ["Pd", "4i", 0, 0.5, 0.3023], ["Cu", "2g", 0, 0, 0.2033], ["Cu", "2g", 0, 0, 0.4008]]}}, "notes_on_the_results": {"notes": ["The relaxed crystal is itself among the listed phases, one from Alexandria.", "No lower state came from starting with parallel or opposed spins. The first, coarse run had moments, which died in the relaxation."]}, "run_times": {"relaxation_and_ground_state": ["The learned potential PET-MAD, first guess at the structure, which DFT may not use (20 atoms): 16 s on 4 vCPUs (AMD EPYC).", "r²SCAN single point, 2 runs (20 atoms): 22 s (128 k-points, light settings) and 41 s (36 k-points, spin-polarised) on 4 vCPUs (Intel Xeon).", "r²SCAN single point, 22 runs (20 atoms): from 11 s to 74 s (both of those: 128 k-points, spin-polarised, light settings) on 16 vCPUs, summing to 9.0 min.", "r²SCAN relaxation, 2 runs (20 atoms, 128 k-points, spin-polarised, 4 steps): 26 to 32 s each on 16 vCPUs (Intel Xeon).", "r²SCAN single point with band energies (20 atoms, 162 k-points, bands at 111 k-points): 15 s on 16 vCPUs (AMD EPYC).", "Together these used 2.8 vCPU-hours."]}}